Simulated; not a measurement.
{"formula": "Ba2CaAu4Ga3", "space_group": "P-4m2", "property": "orbital make-up of the electronic states", "method": {"name": "r²SCAN, with Löwdin's projections of the states", "program": "our DFT code", "known_error": "In our tests on 61 crystals, our DFT code and VASP agreed within 0.05 eV on a centre and 1 point on a share nine times in ten, but another choice of orbitals often changes a share by 10 to 60% of itself, and typically moves a centre by 0.1 eV, or by 0.3 for an early metal's d and 0.7 for a metal's p."}, "notes": ["Our DFT code projects the states on free atoms' orbitals, made orthogonal by Löwdin's method, and our own script averages over energy, so counts and shares are approximate.", "A shell's centre is the mean energy of the middle 80% of its filled states, over all its element's atoms, and its marks are the means around their 10% and 90% points. Its count includes its share of the bonds, so a formally empty shell has one too.", "Energies are from the Fermi level, and states are counted down to −12 eV, or −17 for Ba 5p, Ga 4s and Ga 4p. A shell may have gaps between its marks, so its centre is a mean and needn't be a level. Weight in a distant band can pull a mark far out, and the centre too.", "Densities of states are of both spins, and are converged to about 5%, except beside narrow peaks and in dips. Those at the Fermi level are averaged over about 0.1 eV, so beside a steep edge they take in its tail.", "The rest of the states lies in shells that aren't named, such as most elements' outer s, or in no orbital, as between the atoms. Most metals' empty p shells aren't projected on, so their neighbours' counts and shares take in part of that weight.", "The empty d shells of Ba and Ca are projected on for the shares, and not for the counts.", "The d shells of Ba and Ca are wide enough to take in part of the neighbours' states, so their weight at the Fermi level can be too high.", "These states are calculated without spin–orbit coupling, which would split Au 5d and Ba 5p."], "values": {"filled_shells": {"Ba 5p": {"electrons_per_atom": 6.0, "centre_eV": -13.78, "lower_mark_eV": -13.9, "upper_mark_eV": -13.2}, "Au 5d": {"electrons_per_atom": 9.7, "centre_eV": -4.82, "lower_mark_eV": -5.6, "upper_mark_eV": -4.0}, "Ga 4s": {"electrons_per_atom": 1.6, "centre_eV": -6.07, "lower_mark_eV": -8.3, "upper_mark_eV": -1.6}, "Ga 4p": {"electrons_per_atom": 2.7, "centre_eV": -2.5, "lower_mark_eV": -6.1, "upper_mark_eV": -0.2}}, "states_at_the_fermi_level_per_eV_per_atom": 0.55, "mean_states_per_eV_per_atom_in_ranges_from_the_fermi_level": {"−1.5 to 0 eV": 0.44, "−0.3 to 0 eV": 0.65, "0 to 0.3 eV": 0.49, "0 to 1.5 eV": 0.51}, "shares_at_the_fermi_level_percent": {"Ga 4p": 44, "Ba 5d": 25, "Ca 3d": 8, "Au 5d": 7, "Ga 4s": 3, "the rest": 13}, "states_at_the_fermi_level_per_eV_per_atom_of_its_element": {"Ba 5d": 0.69, "Ca 3d": 0.43, "Au 5d": 0.094, "Ga 4s": 0.051, "Ga 4p": 0.81}}, "structure": {"cell": {"a": 4.685, "c": 11.19}, "sites": [["Ba", "2g", 0, 0.5, 0.2703], ["Ca", "1a", 0, 0, 0], ["Au", "1c", 0.5, 0.5, 0.5], ["Au", "1d", 0, 0, 0.5], ["Au", "2g", 0, 0.5, 0.8461], ["Ga", "1b", 0.5, 0.5, 0], ["Ga", "2g", 0, 0.5, 0.6114]], "relaxed_in": "r²SCAN", "starting_structure": "a calculated one from the Alexandria database"}, "ground_state": {"method": "r²SCAN", "program": "our DFT code", "energy_above_hull_meV_per_atom": 89, "magnetic_order": "none"}, "notes_on_the_results": {"notes": ["Within 1.5 eV of the Fermi level the density of states, per eV and atom and averaged over about 0.1 eV, is highest (0.66) at −0.15 eV. Within 1.5 eV of the Fermi level it is lowest (0.23) at the lower end of that range."]}, "run_times": {"this_property": ["Our DFT code, r²SCAN single point with density of states, 2 runs (10 atoms, 256 k-points, 1,176-point k-mesh for the density of states): 31 to 37 s each on 16 vCPUs (AMD EPYC).", "Of these, the runs added for the analysis of the shells (methods run: r²SCAN) used 8.3 vCPU-minutes.", "Of these, the runs added for the analysis of the Fermi level (methods run: r²SCAN) used 9.9 vCPU-minutes.", "A calculation may also rest on runs that weren't added for it."]}}